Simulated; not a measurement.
{"formula": "PtS", "space_group": "P4_2/mmc", "property": "surface energy and band edges", "of": {"face": "(1 0 1)", "termination": "S, with 2 Pt at 0.76 Å beneath it as cut"}, "method": {"name": "r²SCAN on a slab, with HSE06 for the band edges that are marked so", "program": "dft", "known_error": "In our tests on ten faces, ionisation energies were on average 0.4 eV off in HSE06 and 0.8 in r²SCAN, and up to 1.1 and 1.7 too low (MgO), and seven faces' affinities 0.3 and 0.4 eV off on average, and up to 0.9 and 1.2; the surface energy is untested."}, "notes": ["The band edges are the crystal's own, and leave out the face's states in the gap.", "The cut breaks 8.1 Pt–S (2.32 Å) bonds per nm², for the two new faces together.", "The slab is bare and stoichiometric. A learned potential (PET-OMat) chose its cut and starting positions, from which r²SCAN relaxed it, with its middle held. A reconstruction may have been missed.", "The values leave out spin–orbit coupling."], "caution": "The crystal's structure or ground state is in some doubt; see the notes after the results.", "structure": {"cell": {"a": 3.495, "c": 6.112}, "sites": [["Pt", "2c", 0, 0.5, 0], ["S", "2e", 0, 0, 0.25]], "relaxed_in": "r²SCAN", "starting_structure": "a measured one from the Crystallography Open Database", "slab": {"atoms": 28, "thickness_A": 21.2, "surface_cell": {"a": 3.5, "b": 7.04, "gamma": 90.0}}}, "values": {"surface_energy_J_per_m2": 0.93, "ionisation_energy_eV": 5.81, "electron_affinity_eV": 5.02, "ionisation_energy_hse06_eV": 6.29, "electron_affinity_hse06_eV": 4.64, "gap_at_face_eV": 0.66, "filled_surface_states_above_valence_top_eV": 0.13, "tensile_surface_stress_averaged_over_directions_N_per_m": 0.2, "outer_atoms_move_out_from_slab_middle_A": {"S": -0.07}}, "ground_state": {"method": "r²SCAN", "program": "dft", "energy_above_hull_meV_per_atom": 0, "magnetic_order": "none"}, "notes_on_the_results": {"notes": ["The remaining notes are on the crystal's structure and ground state.", "Learned potentials relaxed some other structures of this formula and put them higher, and DFT didn't calculate them, so one may still be lower.", "At its size, the gap in r²SCAN is typically 20 to 40% too narrow, by our tests, and can be under half the real one."]}, "run_times": {"this_property": ["The learned potential PET-OMat, first guess at the structure, which DFT may not use (4 atoms): 10 s on 4 vCPUs (AMD EPYC).", "The learned potential PET-OMat, screening and relaxations of candidate slabs, 3 runs (at most 128 atoms): from 38 s (1 face) to 2.8 min (12 faces) on 16 vCPUs (AMD EPYC), summing to 4.1 min.", "r²SCAN relaxation in a fixed cell, 7 runs (cell with vacuum): from 58 s (28 atoms, 28 k-points, 3 steps) to 5.8 min (32 atoms, 66 k-points, 4 steps) on 16 vCPUs, summing to 17 min.", "r²SCAN single point, 6 runs: from 8 s (4 atoms, 432 k-points) to 57 s (24 atoms, 18 k-points, cell with vacuum) on 4 vCPUs, summing to 3.1 min.", "r²SCAN single point, 6 runs: from 10 s (8 atoms, 1,408 k-points) to 1.9 min (32 atoms, 128 k-points, cell with vacuum) on 16 vCPUs (AMD EPYC), summing to 5.0 min.", "r²SCAN single point with band energies, 2 runs (cell with vacuum): 35 s (28 atoms, 36 k-points, bands at 28 k-points) and 3.0 min (48 atoms, 27 k-points, bands at 23 k-points) on 16 vCPUs.", "r²SCAN single point with band energies, 2 runs (4 atoms, bands at 1 k-point): 3 s (216 k-points) and 4 s (405 k-points) on 4 vCPUs (AMD EPYC).", "HSE06 single point with band energies (4 atoms, 216 k-points, bands at 2 k-points): 12 s on 16 vCPUs (AMD EPYC).", "HSE06 single point, 3 runs (cell with vacuum): from 2.3 min (20 atoms, 15 k-points) to 5.6 min (24 atoms, 18 k-points) on 16 vCPUs (AMD EPYC), summing to 13 min.", "Together these used 12 vCPU-hours.", "These runs were for 3 cuts of its faces together."]}}